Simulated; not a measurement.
{"formula": "Ta2GaC", "space_group": "R-3m", "property": "Bader charges", "method": {"name": "r²SCAN, with Bader's analysis of the density", "program": "our DFT code", "known_error": "In our tests on over 100 crystals, our DFT code's and VASP's mean charges of an element differed by 0.01 e in the median, and by about 0.3 e at most, in perchlorates, where our DFT code's match a calculation with all the electrons."}, "notes": ["A Bader charge is not an oxidation state: in a salt it's usually smaller, and in an alloy it also counts how the atoms share the space.", "Our own script averages the atoms' charges, and gives any maximum of the density on a bond between two like atoms of a non-metal or metalloid to those atoms.", "Electrons between the atoms, as in an electride, count as an atom's unless the density has a maximum there.", "The values leave out spin–orbit coupling."], "caution": "The crystal's structure or ground state is in some doubt; see the notes after the results.", "values": {"mean_charges_e": {"Ta": 1.37, "Ga": -0.71, "C": -2.03}, "mean_basin_volumes_Å3": {"Ta": 13.7, "Ga": 19.2, "C": 10.9}}, "structure": {"cell": {"a": 3.121, "c": 20.436}, "sites": [["Ta", "6c", 0, 0, 0.2255], ["Ga", "3a", 0, 0, 0], ["C", "3b", 0, 0, 0.5]], "relaxed_in": "r²SCAN", "starting_structure": "a calculated one from the Alexandria database"}, "ground_state": {"method": "r²SCAN", "program": "our DFT code", "energy_above_hull_meV_per_atom": 108, "magnetic_order": "none"}, "notes_on_the_results": {"notes": ["The remaining notes are on the crystal's structure and ground state.", "The crystal's relaxation began in space group C2/m with 4 atoms in the primitive cell, and ended within 0.03 Å of the higher symmetry of space group R-3m.", "The crystal lies 108 meV per atom above another structure of this formula, one from the Materials Project in space group P6_3/mmc."]}, "run_times": {"this_property": ["Our DFT code, r²SCAN single point with Bader charges (4 atoms, 3,872 k-points): 13 s on 16 vCPUs (AMD EPYC)."]}}